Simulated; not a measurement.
{"formula": "Rb2BaCu2H6", "space_group": "C2/m", "property": "relaxed structure and formation energy", "method": {"name": "r²SCAN", "program": "dft", "known_error": "On compounds other than oxides and halides in our tests, it missed measured formation enthalpies by 0.06 eV per atom and volumes by 1.6% on average. Its competing phases and elements may have used any of our builds. Put on one zero, their energies agreed within 0.13 meV per atom in nine of ten, but about one magnetic run in fifty ended in another state."}, "notes": ["The hull is built from a list of measured and predicted phases of these elements, in the same method. Most of those were relaxed by a learned potential and then loosely by DFT, which in a few left the potential's cell as it was.", "In our tests the cohesive energies of 22 transition metals missed by 0.4 eV per atom on average, and a compound carries its elements' errors in proportion.", "The formation energy leaves out zero-point energy, which matters with so much hydrogen.", "A label such as H1 counts that element's sites, in the structure's order.", "The formation energy is relative to bcc Rb, bcc Ba, fcc Cu and H₂ molecules.", "Our list of phases has no other structure of this formula, so none was compared.", "The gap in r²SCAN is typically 20 to 30% too narrow, by our tests."], "values": {"formation_energy_eV_per_atom": -0.223, "energy_above_hull_meV_per_atom": 92, "cohesive_energy_eV_per_atom": 2.53, "band_gap_eV": 1.2, "gap_is_direct": false, "least_direct_gap_eV": 1.23, "density_g_per_cm3": 3.54, "volume_Å3_per_atom": 18.81, "magnetic_order": "none", "dimensions_of_bonding": 3, "is_polar": false, "nearest_neighbours_Å": {"Cu–H": 1.59, "Ba–H": 2.65, "Rb–H": 2.91}, "neighbours": {"Rb": "9 H at 2.91 to 3.34 Å", "Ba": "6 H (4 at 2.65 and 2 at 2.81 Å) [BaH₆ octahedron, angles 68 to 112°]", "Cu": "3 H (1 at 1.59 and 2 at 1.60 Å) [CuH₃ trigonal plane]", "H1": "1 Cu at 1.59 Å, 1 Ba at 2.81 Å and 3 Rb (1 at 3.32 and 2 at 3.34 Å)", "H2": "1 Cu at 1.60 Å, 1 Ba at 2.65 Å and 3 Rb (1 at 2.91, 1 at 2.92 and 1 at 2.97 Å)"}, "shortest_distances_of_other_pairs_Å": {"Rb–Cu": 3.37, "Ba–Cu": 3.5, "Rb–Rb": 3.69, "Cu–Cu": 3.75, "Rb–Ba": 3.88}, "lowest_mixture_of_other_formulas": [{"formula": "RbCuH2", "space_group": "Fddd", "share_of_atoms": 0.727, "formation_energy_eV_per_atom": -0.194, "structure_is_by_analogy": true}, {"formula": "BaH2", "space_group": "Pnma", "share_of_atoms": 0.273, "formation_energy_eV_per_atom": -0.637, "structure_is_from": "the Materials Project"}], "energy_above_that_mixture_meV_per_atom": 92}, "structure": {"cell": {"a": 10.249, "b": 5.666, "c": 7.71, "beta": 112.46}, "sites": [["Rb", "4i", 0.19, 0, 0.6502], ["Ba", "2a", 0, 0, 0], ["Cu", "4i", 0.4587, 0, 0.2411], ["H", "4i", 0.2951, 0, 0.1146], ["H", "8j", 0.0462, 0.2599, 0.3031]], "relaxed_in": "r²SCAN", "before_relaxation": {"source": "a calculated one from the Alexandria database", "space_group": "C2/m", "cell": {"a": 10.406, "b": 5.721, "c": 7.841, "beta": 113.05}, "sites": [["Rb", "4i", 0.1922, 0, 0.6459], ["Ba", "2a", 0, 0, 0], ["Cu", "4i", 0.4527, 0, 0.242], ["H", "4i", 0.286, 0, 0.1353], ["H", "8j", 0.0426, 0.2608, 0.2972]]}}, "notes_on_the_results": {"notes": ["DFT reaches this structure both by itself and after a learned potential has taken the relaxation's first steps. No distortion of lower symmetry was looked for, except any that an order of spins or orbitals brings, so the crystal may be unstable against one.", "Through its 6 H, Ba shares corners with 6 Cu. Through its 3 H, Cu shares corners with 3 Ba. That count leaves out Rb.", "No moments survive from a start with parallel spins.", "The band gap is indirect, from the zone-boundary point k = (1, 0, −0.5) to the zone-boundary point k = (1, 0, 0). The least direct gap lies at the zone-boundary point k = (1, 0, 0). Here k is in the reciprocal axes of the conventional cell."]}, "run_times": {"relaxation_and_ground_state": ["The learned potential PET-MAD, first guess at the structure, which DFT may not use (11 atoms): 17 s on 4 vCPUs (AMD EPYC).", "r²SCAN single point, 3 runs (11 atoms): from 12 s (48 k-points, spin-polarised) to 15 s (200 k-points) on 4 vCPUs (Intel Xeon), summing to 42 s.", "r²SCAN relaxation, 2 runs (11 atoms): 10 s (30 k-points, 5 steps) and 14 s (48 k-points, 9 steps) on 4 vCPUs (Intel Xeon).", "r²SCAN single point with band energies (11 atoms, 48 k-points, bands at 93 k-points): 9 s on 16 vCPUs (Intel Xeon).", "r²SCAN single point with band energies, 2 runs (11 atoms, 48 k-points): 6 s (bands at 21 k-points) and 9 s (bands at 10 k-points) on 4 vCPUs (Intel Xeon).", "Together these used 8.9 vCPU-minutes."]}}